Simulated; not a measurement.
{"series": "Ions by the loss of H from SiH₄₋ₙ(NEt2)ₙ, in the gas", "what_changes": "the number of H ligands that NEt2 replaces, n", "about": "These values are gathered from the members' own records, and the series may have further members that aren't given here. A pair of members is compared in the methods that have both. The methods disagree on it if two put it in opposite orders, each by more than any stated margin, and it's otherwise too close to tell if one is within that margin. Signs are counted likewise. A percentage is null where the mean size is within the margin. Agreement between methods doesn't show that they're right.", "quantities": [{"quantity": "the threshold at 0 K of dissociative attachment, with the electron on what is lost, in eV", "methods_and_checks": ["A threshold is the least energy that an electron has to bring for the parts at rest, with no barrier or resonance calculated, and a negative one means that the step gives out energy. Single points in PySCF, in a triple-zeta basis with diffuse functions (quadruple zeta for CCSD(T)), on ωB97X-D3(BJ) structures, with a shared spin–orbit shift and, unless the value is vertical, zero-point energy. A member may never have been made. Each ion has the lowest form that any start reached. Other isomers weren't searched for, and may lie lower. Thresholds of attachment aren't checked against measurements."], "members": [{"member": "e⁻ + SiH4 → SiH3 + H⁻", "ωB97M-V": 3.16, "PBE0-D3(BJ)": 3.12, "r²SCAN-D4": 3.03, "B2GP-PLYP-D3(BJ)": 3.31, "CCSD(T)": 3.17}, {"member": "e⁻ + SiH3(NEt2) → SiH2(NEt2) + H⁻", "ωB97M-V": 3.03, "PBE0-D3(BJ)": 2.97, "r²SCAN-D4": 2.88, "B2GP-PLYP-D3(BJ)": 3.17, "CCSD(T)": 3.06}, {"member": "e⁻ + SiH2(NEt2)2 → SiH(NEt2)2 + H⁻", "ωB97M-V": 3.22, "PBE0-D3(BJ)": 3.14, "r²SCAN-D4": 3.03, "B2GP-PLYP-D3(BJ)": 3.35}], "agreement": {"margin": 0.05, "all methods": {"on_each_member's_sign": {"agree": 3, "disagree": 0}, "on_each_pair's_order": {"agree": 2, "disagree": 0, "too_close_to_tell": 1}}, "PBE0-D3(BJ) against ωB97M-V": {"on_each_member's_sign": {"agree": 3, "disagree": 0}, "on_each_pair's_order": {"agree": 2, "disagree": 0, "too_close_to_tell": 1}, "mean_difference": -0.06, "mean_absolute_difference_as_percent_of_the_mean_size": 1.9, "mean_absolute_difference_in_changes_between_members_as_percent_of_their_mean_size": 21.1}, "r²SCAN-D4 against ωB97M-V": {"on_each_member's_sign": {"agree": 3, "disagree": 0}, "on_each_pair's_order": {"agree": 2, "disagree": 0, "too_close_to_tell": 1}, "mean_difference": -0.157, "mean_absolute_difference_as_percent_of_the_mean_size": 5.0, "mean_absolute_difference_in_changes_between_members_as_percent_of_their_mean_size": 31.6}, "B2GP-PLYP-D3(BJ) against ωB97M-V": {"on_each_member's_sign": {"agree": 3, "disagree": 0}, "on_each_pair's_order": {"agree": 2, "disagree": 0, "too_close_to_tell": 1}, "mean_difference": 0.14, "mean_absolute_difference_as_percent_of_the_mean_size": 4.5, "mean_absolute_difference_in_changes_between_members_as_percent_of_their_mean_size": 10.5}, "CCSD(T) against ωB97M-V": {"on_each_member's_sign": {"agree": 2, "disagree": 0}, "on_each_pair's_order": {"agree": 1, "disagree": 0}, "mean_difference": 0.02, "mean_absolute_difference_as_percent_of_the_mean_size": 0.6, "mean_absolute_difference_in_changes_between_members_as_percent_of_their_mean_size": 15.4}}}, {"quantity": "the threshold at 0 K of dissociative ionisation, in eV", "methods_and_checks": ["A threshold is the least energy that an electron has to bring for the parts at rest, with no barrier or resonance calculated, and a negative one means that the step gives out energy. Single points in PySCF, in a triple-zeta basis with diffuse functions (quadruple zeta for CCSD(T)), on ωB97X-D3(BJ) structures, with a shared spin–orbit shift and, unless the value is vertical, zero-point energy. A member may never have been made. Each ion has the lowest form that any start reached. Other isomers weren't searched for, and may lie lower. The check that follows covers only the members that are marked as within it. On 16 measured thresholds of dissociative ionisation (of halomethanes, three hydrides and three carbonyls), ωB97M-V is off by a mean of 0.25 eV (2.1%), which passes the limit of 3% that was set beforehand, as do its trends."], "members": [{"member": "e⁻ + SiH4 → SiH3⁺ + H + 2 e⁻", "ωB97M-V": 11.89, "PBE0-D3(BJ)": 11.93, "r²SCAN-D4": 12.05, "B2GP-PLYP-D3(BJ)": 11.83, "CCSD(T)": 11.99}, {"member": "e⁻ + SiH3(NEt2) → SiH2(NEt2)⁺ + H + 2 e⁻", "ωB97M-V": 9.83, "PBE0-D3(BJ)": 9.77, "r²SCAN-D4": 9.8, "B2GP-PLYP-D3(BJ)": 9.72, "CCSD(T)": 9.86}, {"member": "e⁻ + SiH2(NEt2)2 → SiH(NEt2)2⁺ + H + 2 e⁻", "ωB97M-V": 9.08, "PBE0-D3(BJ)": 8.99, "r²SCAN-D4": 9.0, "B2GP-PLYP-D3(BJ)": 8.95}], "agreement": {"margin": 0.05, "all methods": {"on_each_member's_sign": {"agree": 3, "disagree": 0}, "on_each_pair's_order": {"agree": 3, "disagree": 0}}, "PBE0-D3(BJ) against ωB97M-V": {"on_each_member's_sign": {"agree": 3, "disagree": 0}, "on_each_pair's_order": {"agree": 3, "disagree": 0}, "mean_difference": -0.0367, "mean_absolute_difference_as_percent_of_the_mean_size": 0.6, "mean_absolute_difference_in_changes_between_members_as_percent_of_their_mean_size": 4.6}, "r²SCAN-D4 against ωB97M-V": {"on_each_member's_sign": {"agree": 3, "disagree": 0}, "on_each_pair's_order": {"agree": 3, "disagree": 0}, "mean_difference": 0.0167, "mean_absolute_difference_as_percent_of_the_mean_size": 0.9, "mean_absolute_difference_in_changes_between_members_as_percent_of_their_mean_size": 8.5}, "B2GP-PLYP-D3(BJ) against ωB97M-V": {"on_each_member's_sign": {"agree": 3, "disagree": 0}, "on_each_pair's_order": {"agree": 3, "disagree": 0}, "mean_difference": -0.1, "mean_absolute_difference_as_percent_of_the_mean_size": 1.0, "mean_absolute_difference_in_changes_between_members_as_percent_of_their_mean_size": 2.5}, "CCSD(T) against ωB97M-V": {"on_each_member's_sign": {"agree": 2, "disagree": 0}, "on_each_pair's_order": {"agree": 1, "disagree": 0}, "mean_difference": 0.065, "mean_absolute_difference_as_percent_of_the_mean_size": 0.6, "mean_absolute_difference_in_changes_between_members_as_percent_of_their_mean_size": 3.4}}}, {"quantity": "the threshold at 0 K of dissociative attachment, with the electron on what remains, in eV", "methods_and_checks": ["A threshold is the least energy that an electron has to bring for the parts at rest, with no barrier or resonance calculated, and a negative one means that the step gives out energy. Single points in PySCF, in a triple-zeta basis with diffuse functions (quadruple zeta for CCSD(T)), on ωB97X-D3(BJ) structures, with a shared spin–orbit shift and, unless the value is vertical, zero-point energy. A member may never have been made. Each ion has the lowest form that any start reached. Other isomers weren't searched for, and may lie lower. Thresholds of attachment aren't checked against measurements."], "members": [{"member": "e⁻ + SiH4 → SiH3⁻ + H", "ωB97M-V": 2.47, "PBE0-D3(BJ)": 2.39, "r²SCAN-D4": 2.44, "B2GP-PLYP-D3(BJ)": 2.57, "CCSD(T)": 2.52}, {"member": "e⁻ + SiH3(NEt2) → SiH2(NEt2)⁻ + H", "ωB97M-V": 2.61, "PBE0-D3(BJ)": 2.56, "r²SCAN-D4": 2.59, "B2GP-PLYP-D3(BJ)": 2.7, "CCSD(T)": 2.65}, {"member": "e⁻ + SiH2(NEt2)2 → SiH(NEt2)2⁻ + H", "ωB97M-V": 2.8, "PBE0-D3(BJ)": 2.75, "r²SCAN-D4": 2.78, "B2GP-PLYP-D3(BJ)": 2.87}], "agreement": {"margin": 0.05, "all methods": {"on_each_member's_sign": {"agree": 3, "disagree": 0}, "on_each_pair's_order": {"agree": 3, "disagree": 0}}, "PBE0-D3(BJ) against ωB97M-V": {"on_each_member's_sign": {"agree": 3, "disagree": 0}, "on_each_pair's_order": {"agree": 3, "disagree": 0}, "mean_difference": -0.06, "mean_absolute_difference_as_percent_of_the_mean_size": 2.3, "mean_absolute_difference_in_changes_between_members_as_percent_of_their_mean_size": 9.1}, "r²SCAN-D4 against ωB97M-V": {"on_each_member's_sign": {"agree": 3, "disagree": 0}, "on_each_pair's_order": {"agree": 3, "disagree": 0}, "mean_difference": -0.0233, "mean_absolute_difference_as_percent_of_the_mean_size": 0.9, "mean_absolute_difference_in_changes_between_members_as_percent_of_their_mean_size": 3.0}, "B2GP-PLYP-D3(BJ) against ωB97M-V": {"on_each_member's_sign": {"agree": 3, "disagree": 0}, "on_each_pair's_order": {"agree": 3, "disagree": 0}, "mean_difference": 0.0867, "mean_absolute_difference_as_percent_of_the_mean_size": 3.3, "mean_absolute_difference_in_changes_between_members_as_percent_of_their_mean_size": 9.1}, "CCSD(T) against ωB97M-V": {"on_each_member's_sign": {"agree": 2, "disagree": 0}, "on_each_pair's_order": {"agree": 1, "disagree": 0}, "mean_difference": 0.045, "mean_absolute_difference_as_percent_of_the_mean_size": 1.8, "mean_absolute_difference_in_changes_between_members_as_percent_of_their_mean_size": 7.1}}}]}